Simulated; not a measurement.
{"formula": "HfPtSi2", "space_group": "Cmcm", "property": "relaxed structure and formation energy", "method": {"name": "r²SCAN", "program": "dft", "known_error": "On alloys and other crystals with few anions or none in our tests, it missed measured formation enthalpies by 0.05 eV per atom and volumes by 1.5% on average. Its competing phases and elements may have used any of our builds. Put on one zero, their energies agreed within 0.13 meV per atom in nine of ten, but about one magnetic run in fifty ended in another state."}, "notes": ["The values with spin–orbit coupling rest on a further run, with no atom moved. All the others leave it out.", "The hull is built from a list of measured and predicted phases of these elements, in the same method. Most of those were relaxed by a learned potential and then loosely by DFT, which in a few left the potential's cell as it was.", "In our tests the cohesive energies of 22 transition metals missed by 0.4 eV per atom on average, and a compound carries its elements' errors in proportion.", "The states at the Fermi level are averaged over about 0.1 eV.", "A label such as Si1 counts that element's sites, in the structure's order.", "The formation energy is relative to hcp Hf, fcc Pt and diamond Si.", "Our list of phases has no other structure of this formula, so none was compared."], "caution": "Some of these results are doubtful; see the notes after them.", "structure": {"cell": {"a": 3.705, "b": 17.895, "c": 3.894}, "sites": [["Hf", "4c", 0, 0.0795, 0.25], ["Pt", "4c", 0, 0.3335, 0.25], ["Si", "4c", 0, 0.4642, 0.25], ["Si", "4c", 0, 0.7467, 0.25]], "relaxed_in": "r²SCAN", "before_relaxation": {"source": "a guess, made by putting other elements into a known structure and scaling its cell", "space_group": "Cmcm", "cell": {"a": 4.054, "b": 16.011, "c": 4}, "sites": [["Hf", "4c", 0, 0.1064, 0.25], ["Pt", "4c", 0, 0.3193, 0.25], ["Si", "4c", 0, 0.4606, 0.25], ["Si", "4c", 0, 0.7509, 0.25]]}}, "values": {"formation_energy_eV_per_atom": -0.778, "energy_above_hull_meV_per_atom": 94, "cohesive_energy_eV_per_atom": 6.12, "band_gap_eV": 0.0, "states_at_fermi_level_per_eV_per_atom": 0.15, "unenhanced_sommerfeld_coefficient_mJ_per_K2_per_mol_of_atoms": 0.35, "density_g_per_cm3": 11.06, "volume_Å3_per_atom": 16.14, "magnetic_order": "none", "formation_energy_with_spin_orbit_eV_per_atom": -0.774, "band_gap_with_spin_orbit_eV": 0.0, "states_at_fermi_level_with_spin_orbit_per_eV_per_atom": 0.14, "dimensions_of_bonding": 3, "is_polar": false, "nearest_neighbours_Å": {"Si–Si": 2.33, "Pt–Si": 2.34, "Hf–Si": 2.77}, "neighbours": {"Hf": "10 Si (6 at 2.77 to 2.80 and 4 at 3.52 to 3.67 Å), 4 Pt at 3.11 Å and 4 Hf (2 at 3.45 and 2 at 3.70 Å)", "Pt": "5 Si (1 at 2.34 and 4 at 2.42 Å) and 4 Hf at 3.11 Å", "Si1": "2 Si at 2.33 Å, 1 Pt at 2.34 Å and 6 Hf (2 at 2.77 and 4 at 2.80 Å)", "Si2": "4 Pt at 2.42 Å, 4 Si at 2.69 Å and 2 Hf at 3.52 Å"}, "shortest_distances_of_other_pairs_Å": {"Pt–Pt": 3.7}, "lowest_mixture_of_other_formulas": [{"formula": "HfPtSi", "space_group": "Pnma", "share_of_atoms": 0.75, "formation_energy_eV_per_atom": -1.163, "structure_is_from": "the Materials Project"}, {"formula": "Si", "share_of_atoms": 0.25}], "energy_above_that_mixture_meV_per_atom": 94}, "notes_on_the_results": {"notes": ["DFT reaches this structure both by itself and after a learned potential has taken the relaxation's first steps. No distortion of lower symmetry was looked for, except any that an order of spins or orbitals brings, so the crystal may be unstable against one.", "The crystal's relaxation moved far from the starting structure.", "No lower state came from starting with parallel spins.", "Its electrons could fill whole bands, but these overlap the next by at least 1.57 eV."]}, "run_times": {"relaxation_and_ground_state": ["The learned potential PET-MAD, first guess at the structure, which DFT may not use (8 atoms): 14 s on 4 vCPUs (AMD EPYC).", "r²SCAN single point, 6 runs (8 atoms): from 7 s (72 k-points, spin-polarised) to 15 s (720 k-points) on 4 vCPUs (AMD EPYC), summing to 67 s.", "r²SCAN relaxation, 2 runs (8 atoms, 5 steps): 10 s (320 k-points) and 14 s (720 k-points) on 16 vCPUs (AMD EPYC).", "r²SCAN relaxation, 2 runs (8 atoms): 11 s (189 k-points, 3 steps) and 18 s (128 k-points, 8 steps) on 4 vCPUs (AMD EPYC).", "r²SCAN single point with band energies (8 atoms, 384 k-points, bands at 292 k-points): 11 s on 16 vCPUs (AMD EPYC).", "r²SCAN single point with density of states (8 atoms, 216 k-points, 1,728-point k-mesh for the density of states): 8 s on 16 vCPUs (AMD EPYC).", "r²SCAN+SOC single point with density of states (8 atoms, 216 k-points, 1,728-point k-mesh for the density of states): 31 s on 16 vCPUs (AMD EPYC).", "Together these used 27 vCPU-minutes."]}}